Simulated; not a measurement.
{"material": "amorphous SiO₂/largely crystalline HfO₂ with an oxide layer of 50% Ga and 50% Sc, at 3.6×10¹⁴ cations/cm²", "family": "thinner and thicker dipole layers between amorphous silica and largely crystalline hafnia", "design": {"dopant": "Sc", "codopant": "Ga", "share": 50, "cations": 4}, "added_cations_1e14_per_cm2": {"Ga": 1.81, "Sc": 1.81}, "method": "Learned potentials made this structure. NEP89 quenched the two films, and PET-MAD relaxed them, and then, with every mass set to 25 u, melted the middle of the stack at 5000 K, held it at 3200 K for 4.5 ps, cooled it to 1400 K in 9 ps and then to 100 K, and relaxed it. r²SCAN at 500 eV (PAW, Γ point, dipole correction) then relaxed it for up to 12 steps, towards 0.12 eV/Å. Atoms tagged 0 stayed where the potentials put them, and those tagged 2 moved as one body. The undoped stacks' and crystalline oxides' values were calculated beforehand in the DFT code, with the same PAW files. A threshold shift is the vacuum step of a blank, which is the same stack with a layer of HfO₂, less this stack's. The blank's layer has as many cations as this one. What HSE06 adds to the blank is taken from a blank with eight. No cell was tested for whether bonds still join the silica to the hafnia.", "check_against_measurements": "At this dose the method failed its check. With La, Al and Y, mean shifts from the blank were 0.165 V off, where predicting no shift gives 0.166, though the three came out in the measured order. From the stack with no layer, which wasn't the check's zero, they were 0.05 V off. The measured values were interpolated or scaled from other doses, and the other elements and quantities are unchecked at this one. No measured shift was compared for Ga. Measured with Sc alone, in other stacks: −0.05 V for a whole film of its oxide, with fixed charge taken out (Adachi et al., ECS Transactions 11(4), 157, 2007).", "limits": "There is no silicon channel, gate metal or fixed charge, and the layer was put at the interface by hand. The potentials have no explicit long-range electrostatics. PET-MAD's energies favour large dipoles more than r²SCAN's do, so it probably exaggerates differences between layers. The slab's free faces can set its gap. The melt's height is fixed by an assumed volume for each oxide, which the added thickness mostly repeats.", "note": "This is one small glass. Its step scatters from glass to glass by 0.6 to 1.2 V, depending on the layer, so only the mean of many is a prediction. A state's shares are as the DFT code divides it among the atoms, and another division would give other shares.", "zero_of_the_shifts": "The blank only adds HfO₂ to HfO₂, which should shift nothing, yet its vacuum step lies 0.21 ± 0.05 V from that of the stack with no layer, for an unknown cause. So the zero of these shifts is unsure by about that much, and those from the blank were mostly more negative than the measured ones. This layer's mean shift is negative from the blank and positive from the stack with no layer, so the calculation doesn't show which way it moves a threshold.", "threshold_shift_of_all_cells_V": {"mean": -0.055, "standard_error": 0.077, "cells": 127, "mean_from_the_stack_with_no_layer": 0.153}, "r2SCAN": {"vacuum_step_hafnia_less_silica_eV": -1.835, "slab_gap_eV": 3.814, "highest_filled_state_shares": {"Si": 0.0, "O": 0.94, "Hf": 0.04, "Ga": 0.0, "Sc": 0.01}, "lowest_empty_state_shares": {"Si": 0.0, "O": 0.43, "Hf": 0.57, "Ga": 0.0, "Sc": 0.0}, "threshold_shift_V": -0.573, "largest_force_left_eV_per_angstrom": 0.118, "dopants": {"Ga": {"effective_coordination_number": 3.88, "oxygen_bond_angstrom": 1.847, "share_of_its_oxygens_on_Si": 0.56, "share_of_its_oxygens_on_Hf": 0.56}, "Sc": {"effective_coordination_number": 4.91, "oxygen_bond_angstrom": 2.104, "share_of_its_oxygens_on_Si": 0.4, "share_of_its_oxygens_on_Hf": 0.6}}, "Si_O_Si_bridges": 41, "oxygens_on_one_Si": 14, "O_O_bonds": 0}, "structure_from_the_learned_potentials": {"cell_angstrom": [10.5, 10.5, 28.0], "elements": "Si O O O O O Si O O O O O Si Si O Si O O O Si O O O Si O Si Si Si O O Si Si O Si Si Si O O O Si Si O Si O O Si O O O O O Si O Si O O O O Si O Si O Si O O O O O O O O O O O O O O O Hf Hf O O O O O Hf Hf Hf Hf O O O O O O O Hf O Hf Hf O Hf O Hf Hf O O O O O Hf O O O O O O Hf O O O Hf O O Hf Hf O Hf O O Hf O Hf Hf O Hf O O O O O O Hf Hf O O Ga O Sc Sc Ga O O O", "tags": "1101111100111111100001001000011101100010000010000010101010100010111001111112221212212121112122112122222122211121121221121211111222122122111222111111111111", "positions_angstrom": [[0.13, 2.521, 11.768], [9.606, 4.785, 14.357], [5.498, 1.942, 7.957], [5.604, 7.515, 12.015], [7.066, 3.084, 13.636], [3.635, 7.783, 10.218], [2.535, 6.743, 9.62], [2.841, 8.605, 14.996], [8.62, 5.064, 6.857], [3.021, 6.167, 8.164], [3.774, 1.396, 12.824], [8.431, 3.633, 10.854], [4.994, 8.426, 10.796], [8.316, 2.034, 14.042], [1.946, 6.168, 13.163], [9.181, 6.13, 13.556], [6.712, 5.199, 11.562], [2.45, 4.68, 5.954], [6.457, 4.384, 8.186], [3.416, 8.642, 6.418], [3.221, 0.674, 7.597], [8.267, 5.896, 9.403], [1.993, 8.897, 7.214], [6.089, 3.212, 7.135], [2.132, 3.226, 16.987], [8.752, 9.887, 7.479], [2.376, 6.126, 6.649], [6.188, 8.374, 7.969], [5.011, 3.895, 6.131], [1.678, 0.218, 14.112], [2.175, 4.912, 12.154], [4.528, 1.022, 11.402], [9.232, 0.253, 6.18], [8.282, 5.232, 10.855], [1.903, 9.872, 15.431], [0.744, 7.982, 7.741], [3.233, 3.182, 7.95], [9.786, 8.64, 7.652], [1.137, 7.541, 9.277], [7.53, 5.58, 7.973], [8.826, 3.444, 6.758], [0.48, 1.343, 7.797], [0.002, 1.269, 6.238], [3.533, 9.895, 5.388], [2.391, 5.528, 10.65], [3.462, 3.5, 6.35], [7.404, 2.807, 6.287], [4.726, 8.61, 7.352], [8.807, 0.345, 8.799], [3.287, 2.171, 5.444], [4.293, 6.633, 16.151], [3.953, 1.818, 8.499], [1.367, 1.522, 12.02], [2.821, 0.724, 5.991], [0.779, 4.004, 11.947], [9.991, 2.781, 5.831], [3.742, 1.498, 10.053], [9.069, 2.975, 8.3], [6.236, 6.236, 12.766], [6.768, 6.92, 7.551], [9.789, 1.638, 8.858], [0.836, 6.633, 6.811], [2.211, 1.522, 13.358], [7.237, 9.408, 7.305], [4.728, 9.913, 11.38], [10.278, 1.962, 10.31], [9.443, 2.18, 12.864], [3.229, 7.18, 5.737], [1.272, 0.677, 5.477], [9.219, 5.992, 11.907], [5.392, 5.521, 13.92], [6.088, 8.5, 9.587], [2.172, 7.261, 17.036], [7.81, 5.37, 19.154], [5.689, 2.37, 18.123], [10.122, 5.387, 22.563], [2.065, 5.393, 22.602], [7.634, 3.645, 20.794], [0.391, 3.638, 15.508], [0.917, 0.137, 22.183], [10.277, 0.461, 17.474], [10.16, 3.636, 20.606], [2.067, 8.886, 22.602], [10.086, 7.33, 14.074], [4.867, 5.399, 22.544], [6.712, 0.36, 18.731], [3.498, 8.891, 21.068], [1.297, 3.326, 18.804], [3.902, 1.879, 17.095], [4.903, 1.57, 15.239], [4.869, 1.898, 22.546], [7.982, 9.149, 18.917], [10.159, 7.139, 20.606], [4.908, 7.143, 20.586], [2.741, 0.091, 16.604], [10.167, 7.921, 18.167], [8.75, 5.394, 21.09], [5.119, 0.008, 17.437], [8.75, 1.894, 21.09], [0.918, 7.139, 22.185], [7.636, 7.146, 20.795], [6.158, 0.147, 22.178], [4.867, 8.896, 22.542], [1.421, 7.118, 14.807], [0.919, 3.638, 22.185], [2.379, 0.139, 20.784], [4.907, 3.642, 20.589], [5.605, 7.904, 18.06], [4.23, 5.137, 18.742], [6.544, 5.481, 17.094], [6.16, 3.646, 22.177], [7.673, 0.283, 16.882], [7.962, 7.779, 16.499], [7.307, 5.396, 22.607], [1.618, 5.298, 18.745], [2.382, 3.642, 20.787], [10.123, 8.895, 22.562], [9.409, 9.274, 16.997], [7.563, 6.62, 13.71], [2.069, 1.888, 22.602], [5.526, 8.772, 15.373], [6.16, 7.146, 22.174], [4.317, 3.84, 16.104], [2.999, 8.677, 18.933], [3.145, 5.26, 17.007], [7.378, 7.209, 18.327], [1.804, 2.714, 14.388], [3.499, 1.891, 21.07], [7.31, 1.898, 22.612], [7.632, 0.148, 20.796], [6.07, 4.29, 18.635], [7.307, 8.898, 22.608], [3.498, 5.394, 21.07], [4.0, 8.547, 17.038], [2.379, 7.142, 20.783], [8.75, 8.897, 21.088], [0.51, 9.064, 15.726], [8.151, 1.805, 18.957], [10.197, 3.344, 17.511], [4.906, 0.144, 20.589], [10.127, 1.888, 22.558], [10.158, 0.135, 20.603], [1.398, 7.372, 18.838], [6.19, 0.082, 15.475], [7.618, 0.585, 14.145], [3.447, 4.056, 12.676], [9.102, 1.812, 17.341], [5.928, 1.796, 11.343], [4.699, 3.52, 14.174], [6.218, 6.784, 15.588], [6.999, 3.103, 11.794], [2.951, 2.047, 18.984], [1.404, 5.332, 15.732], [9.082, 2.373, 15.454]]}, "structure_after_r2SCAN": {"cell_angstrom": [10.5, 10.5, 28.0], "elements": "Si O O O O O Si O O O O O Si Si O Si O O O Si O O O Si O Si Si Si O O Si Si O Si Si Si O O O Si Si O Si O O Si O O O O O Si O Si O O O O Si O Si O Si O O O O O O O O O O O O O O O Hf Hf O O O O O Hf Hf Hf Hf O O O O O O O Hf O Hf Hf O Hf O Hf Hf O O O O O Hf O O O O O O Hf O O O Hf O O Hf Hf O Hf O O Hf O Hf Hf O Hf O O O O O O Hf Hf O O Ga O Sc Sc Ga O O O", "tags": "1101111100111111100001001000011101100010000010000010101010100010111001111112221212212121112122112122222122211121121221121211111222122122111222111111111111", "positions_angstrom": [[0.166, 2.516, 11.746], [9.62, 4.752, 14.321], [5.498, 1.942, 7.957], [5.632, 7.501, 11.999], [7.108, 3.044, 13.588], [3.645, 7.769, 10.229], [2.538, 6.746, 9.615], [2.906, 8.561, 14.962], [8.62, 5.064, 6.857], [3.021, 6.167, 8.164], [3.844, 1.427, 12.787], [8.504, 3.641, 10.851], [5.007, 8.417, 10.792], [8.352, 1.998, 14.003], [1.951, 6.172, 13.114], [9.209, 6.109, 13.537], [6.751, 5.18, 11.532], [2.45, 4.68, 5.954], [6.457, 4.384, 8.186], [3.416, 8.642, 6.418], [3.221, 0.674, 7.597], [8.288, 5.896, 9.389], [1.993, 8.897, 7.214], [6.089, 3.212, 7.135], [2.179, 3.197, 16.933], [8.752, 9.887, 7.479], [2.376, 6.126, 6.649], [6.188, 8.374, 7.969], [5.011, 3.895, 6.131], [1.798, 0.127, 13.962], [2.18, 4.905, 12.122], [4.585, 1.016, 11.375], [9.232, 0.253, 6.18], [8.327, 5.235, 10.84], [1.971, 9.848, 15.331], [0.744, 7.982, 7.741], [3.233, 3.182, 7.95], [9.786, 8.64, 7.652], [1.144, 7.546, 9.278], [7.53, 5.58, 7.973], [8.826, 3.444, 6.758], [0.48, 1.343, 7.797], [0.002, 1.269, 6.238], [3.533, 9.895, 5.388], [2.399, 5.51, 10.62], [3.462, 3.5, 6.35], [7.404, 2.807, 6.287], [4.726, 8.61, 7.352], [8.807, 0.345, 8.799], [3.287, 2.171, 5.444], [4.328, 6.599, 16.095], [3.953, 1.818, 8.499], [1.437, 1.55, 11.953], [2.821, 0.724, 5.991], [0.78, 4.009, 11.941], [9.991, 2.781, 5.831], [3.77, 1.495, 10.051], [9.069, 2.975, 8.3], [6.263, 6.212, 12.729], [6.768, 6.92, 7.551], [9.789, 1.638, 8.858], [0.836, 6.633, 6.811], [2.27, 1.501, 13.296], [7.237, 9.408, 7.305], [4.748, 9.904, 11.371], [10.279, 1.941, 10.31], [9.499, 2.14, 12.848], [3.229, 7.18, 5.737], [1.272, 0.677, 5.477], [9.258, 6.008, 11.888], [5.425, 5.475, 13.871], [6.093, 8.498, 9.583], [2.205, 7.218, 16.977], [7.857, 5.32, 19.09], [5.744, 2.32, 18.053], [10.194, 5.334, 22.491], [2.137, 5.34, 22.531], [7.705, 3.592, 20.723], [0.423, 3.611, 15.471], [0.989, 0.084, 22.111], [10.311, 0.415, 17.427], [10.231, 3.584, 20.534], [2.138, 8.833, 22.531], [10.1, 7.303, 14.097], [4.938, 5.346, 22.472], [6.761, 0.305, 18.661], [3.569, 8.839, 20.996], [1.361, 3.281, 18.746], [3.948, 1.845, 17.018], [4.964, 1.54, 15.177], [4.94, 1.845, 22.474], [8.033, 9.096, 18.852], [10.231, 7.086, 20.535], [4.98, 7.091, 20.514], [2.777, 0.1, 16.503], [10.222, 7.891, 18.089], [8.822, 5.342, 21.019], [5.154, -0.034, 17.366], [8.821, 1.842, 21.018], [0.989, 7.086, 22.113], [7.707, 7.094, 20.723], [6.23, 0.094, 22.106], [4.938, 8.843, 22.47], [1.455, 7.094, 14.775], [0.99, 3.585, 22.113], [2.451, 0.086, 20.713], [4.979, 3.589, 20.518], [5.668, 7.88, 17.967], [4.274, 5.088, 18.683], [6.57, 5.444, 17.042], [6.231, 3.593, 22.106], [7.712, 0.226, 16.822], [8.012, 7.736, 16.436], [7.378, 5.344, 22.535], [1.662, 5.257, 18.683], [2.453, 3.589, 20.716], [10.194, 8.842, 22.49], [9.464, 9.23, 16.908], [7.588, 6.589, 13.675], [2.14, 1.835, 22.53], [5.577, 8.734, 15.309], [6.231, 7.093, 22.103], [4.356, 3.804, 16.034], [3.047, 8.632, 18.869], [3.19, 5.22, 16.949], [7.435, 7.166, 18.258], [1.81, 2.629, 14.374], [3.57, 1.838, 20.999], [7.381, 1.845, 22.541], [7.703, 0.095, 20.724], [6.126, 4.235, 18.566], [7.378, 8.845, 22.536], [3.569, 5.341, 20.998], [4.042, 8.515, 16.976], [2.45, 7.089, 20.711], [8.821, 8.844, 21.017], [0.572, 9.066, 15.643], [8.2, 1.757, 18.894], [10.25, 3.302, 17.465], [4.978, 0.092, 20.517], [10.198, 1.836, 22.487], [10.229, 0.082, 20.532], [1.444, 7.328, 18.773], [6.232, 0.04, 15.416], [7.665, 0.546, 14.097], [3.432, 4.035, 12.661], [9.146, 1.774, 17.284], [5.997, 1.77, 11.292], [4.742, 3.475, 14.116], [6.247, 6.751, 15.54], [7.059, 3.085, 11.748], [3.014, 1.998, 18.917], [1.452, 5.291, 15.667], [9.096, 2.345, 15.421]]}, "run_times": ["melt and quench of 2 cells with the learned potential PET-MAD, 64 runs (154 atoms): 1,962 to 5,348 s each on 4 vCPUs (AMD EPYC, Intel Xeon).", "r²SCAN relaxation, 128 runs (154 atoms): 89 to 797 s each on 16 vCPUs (AMD EPYC, Intel Xeon).", "HSE06 single point, 4 runs (154 atoms): 390 to 873 s each on 16 vCPUs (AMD EPYC, Intel Xeon)."]}